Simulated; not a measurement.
{"formula": "Cs2RbPb2Cl7", "space_group": "I4/mmm", "property": "refractive index and optical absorption", "method": {"name": "r²SCAN+rVV10 by independent particles, moved to HSE06's gap, without excitons, local fields, phonons or spin–orbit coupling", "program": "dft", "known_error": "In our tests on 54 crystals with direct gaps over 1.2 eV, it missed the refractive index measured below the gap by 3% on average, while Abbe numbers were about a quarter too high, and absorption near the edge was often only half the measured."}, "notes": ["If p, d or f levels of Pb form a band edge, spin–orbit coupling mixes them, which can shrink the spread between polarisations.", "The onsets share the error of HSE06's gap. In our tests on ten halides of Tl or Pb, HSE06 without spin–orbit coupling missed the measured gap by 0.3 eV on average, either way.", "If this is a halide perovskite, its gap with the coupling is far too narrow: in our tests by 0.5 eV with germanium, and in static cubic cells by 1.1 to 2.1 with tin and 1.5 with lead.", "Coordinates of k are in the reciprocal axes of the conventional cell.", "The remaining notes are on the crystal's structure and ground state.", "Without spin–orbit coupling, the gap in r²SCAN+rVV10 of a halide of Tl or Pb is typically about 10% too narrow.", "With spin–orbit coupling a gap in r²SCAN+rVV10 is usually too narrow, so it needn't be nearer the real one than the gap without."], "caution": "Some of these results are doubtful; see the notes after them.", "values": {"refractive_index_at_long_wavelengths": 1.83, "electronic_permittivity": 3.35, "refractive_index_at_589_nm": 1.91, "refractive_index_at_589_nm_by_polarisation": {"across c": 1.92, "along c": 1.88}, "birefringence_at_long_wavelengths": 0.021, "birefringence_at_589_nm": 0.043, "abbe_number": 14, "onset_of_direct_absorption_at_1_per_μm_eV": 3.17, "onset_above_band_gap_eV": 0.0, "onset_of_direct_absorption_at_10_per_μm_eV": 3.78, "direct_absorption_at_589_nm_per_μm": 0, "efficiency_of_an_ideal_solar_cell_0.5_μm_thick_by_direct_absorption_percent": 3.0}, "structure": {"cell": {"a": 5.593, "c": 28.097}, "sites": [["Cs", "4e", 0, 0, 0.1791], ["Rb", "2a", 0, 0, 0], ["Pb", "4e", 0, 0, 0.3994], ["Cl", "2b", 0, 0, 0.5], ["Cl", "4e", 0, 0, 0.2988], ["Cl", "8g", 0, 0.5, 0.0926]], "relaxed_in": "r²SCAN+rVV10", "starting_structure": "a calculated one from the Alexandria database"}, "ground_state": {"method": "r²SCAN+rVV10", "program": "dft", "energy_above_hull_meV_per_atom": 49, "magnetic_order": "none"}, "notes_on_the_results": {"notes": ["Every transition is moved up by 0.38 eV, which makes the least direct gap 3.17 eV, as in HSE06. That is also its band gap.", "The transition across r²SCAN+rVV10's least direct gap, at the zone-boundary point k = (0.5, 0.5, 0), is allowed: its Kane energy 2|p|²/m is 3.25 eV, as a mean over polarisations (4.9 across c and 0.00 along c). Another strong transition lies only 0.06 eV higher, and isn't counted.", "Some polarisation reaches 1 per μm at 3.17 eV, and at 3.77 eV all of them do, a spread of 0.60 eV. By axis, it is first reached at 3.17 eV across c and 3.77 eV along c.", "Up to 10 eV, the mean ε₂, smoothed by 0.1 eV, has peaks of 2.7 at 5.2 eV, 3.5 at 6.2 eV, 2.4 at 8.0 eV and 2.6 at 9.3 eV.", "Sunlight (AM1.5G) offers 1.1 mA/cm² above the band gap of 3.17 eV, of which a film 500 nm thick on a mirror, with no reflection at its front, absorbs 1.1. With only the radiative loss of a perfect absorber with that gap, a film's efficiency would be 3.0%.", "Spin–orbit coupling, which is left out, narrows the least direct gap by 1.04 eV, and may move the onsets by as much. The Abbe number would be lower, with the edge so near to blue light. A solar cell's efficiency could be far from this one."]}, "run_times": {"this_property": ["HSE06 single point with band energies (12 atoms, 25 k-points, bands at 2 k-points): 13 s on 16 vCPUs (Intel Xeon).", "r²SCAN+rVV10 single point with independent-particle optics (12 atoms, 49 k-points, 127 bands, k·p interpolation between the k-points): 66 s on 4 vCPUs (Intel Xeon).", "r²SCAN+rVV10 single point with independent-particle optics (12 atoms, 49 k-points, 1 k-point for the optics, 30 empty bands): 30 s on 4 vCPUs (Intel Xeon).", "Together these used 9.9 vCPU-minutes."]}}